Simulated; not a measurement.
{"formula": "Cu4TiTe4", "space_group": "I-42m", "property": "Seebeck coefficient against doping and temperature", "of": {"carriers": "holes"}, "method": {"name": "Boltzmann equation at a constant relaxation time, on r²SCAN's bands with spin–orbit coupling", "program": "The DFT code and BoltzTraP2 26.3.1", "known_error": "In our only tests with gaps over 1 eV in r²SCAN, on three oxides and TiCoSb, whose gaps reach 2.2 eV, it fell short of all 14 measured coefficients, typically by a third."}, "notes": ["BoltzTraP2 interpolated the bands from 157 k-points that symmetry leaves distinct, and misses further points near the edges by about 3 meV.", "Each mass is that of one parabolic band with as many holes and the same conductivity or Seebeck coefficient. Those are of the holes alone, and count the undoped crystal's own among them.", "The values without an axis are for grains of all orientations side by side.", "While one sign of carrier conducts, the coefficient depends on how the relaxation time changes with energy, and not on its length. The second set of values has scattering in proportion to the density of states, which in doped crystals missed measurements by more, nearly always falling short, and sometimes had the wrong sign.", "Doping only moves the Fermi level in the static crystal's bands, which is crude at 10²¹ per cm³. Phonon drag and polarons are left out, and whether the crystal can be so doped or so heated isn't calculated.", "The remaining notes are on the crystal's structure and ground state.", "r²SCAN puts Cu's and Ag's filled d levels too high, so such a compound's gap is typically 0.6 to 1.1 eV too narrow, and can close."], "caution": "Some of these results are doubtful; see the notes after them.", "values": {"net_doping_per_cm3": [1e+18, 1e+19, 1e+20, 1e+21], "seebeck_coefficient_microvolt_per_K": {"300 K": [602, 406, 227, 101], "600 K": [730, 533, 338, 163], "900 K": [350, 571, 390, 200]}, "seebeck_coefficient_with_scattering_by_density_of_states_microvolt_per_K": {"300 K": [489, 294, 121, 39], "600 K": [625, 428, 238, 93], "900 K": [243, 489, 312, 143]}, "seebeck_coefficient_by_axis_microvolt_per_K": {"a": {"300 K": [603, 407, 228, 99], "600 K": [727, 530, 335, 157], "900 K": [411, 569, 384, 194]}, "c": {"300 K": [597, 402, 223, 107], "600 K": [738, 542, 348, 178], "900 K": [214, 576, 404, 216]}}, "conductivity_over_relaxation_time_1e18_per_ohm_m_s": {"300 K": [0.026, 0.25, 2.3, 18], "600 K": [0.018, 0.18, 1.8, 15], "900 K": [0.034, 0.15, 1.5, 13]}, "conductivity_over_relaxation_time_by_axis_1e18_per_ohm_m_s": {"a": {"300 K": [0.029, 0.28, 2.6, 20], "600 K": [0.02, 0.2, 2.0, 17], "900 K": [0.036, 0.16, 1.6, 14]}, "c": {"300 K": [0.02, 0.19, 1.8, 13], "600 K": [0.014, 0.14, 1.4, 12], "900 K": [0.032, 0.12, 1.2, 11]}}, "undoped_seebeck_coefficient_microvolt_per_K": {"600 K": 43, "900 K": 97}, "undoped_seebeck_coefficient_with_scattering_by_density_of_states_microvolt_per_K": {"600 K": -70, "900 K": 5}, "undoped_seebeck_coefficient_by_axis_microvolt_per_K": {"a": {"600 K": 167, "900 K": 183}, "c": {"600 K": -204, "900 K": -70}}, "undoped_conductivity_over_relaxation_time_1e18_per_ohm_m_s": {"600 K": 0.00065, "900 K": 0.03}, "undoped_conductivity_over_relaxation_time_by_axis_1e18_per_ohm_m_s": {"a": {"600 K": 0.00065, "900 K": 0.03}, "c": {"600 K": 0.00065, "900 K": 0.031}}, "undoped_carriers_of_each_sign_per_cm3": {"600 K": 1.8e+16, "900 K": 1.1e+18}, "fermi_level_below_the_valence_band_top_eV": {"300 K": [-0.11, -0.05, 0.02, 0.12], "600 K": [-0.3, -0.18, -0.06, 0.09], "900 K": [-0.47, -0.33, -0.16, 0.04]}, "conductivity_mass_in_electron_masses": {"300 K": [1.1, 1.1, 1.2, 1.6], "600 K": [1.6, 1.6, 1.6, 1.8], "900 K": [1.9, 1.9, 1.9, 2.1]}, "seebeck_mass_in_electron_masses": {"300 K": [2.3, 2.3, 2.6, 3.6], "600 K": [3.1, 3.1, 3.2, 3.4], "900 K": [3.2, 3.2, 3.2, 3.2]}, "highest_power_factor_over_relaxation_time_1e10_W_per_m_K2_s": {"300 K": 18, "600 K": 41, "900 K": 53}, "doping_at_that_power_factor_per_cm3": {"300 K": 8e+20, "600 K": 1e+21, "900 K": 1e+21}, "seebeck_coefficient_at_that_power_factor_microvolt_per_K": {"300 K": 110, "600 K": 163, "900 K": 200}, "gap_of_these_bands_eV": 1.01}, "structure": {"cell": {"a": 5.959, "c": 12.052}, "sites": [["Cu", "4c", 0, 0.5, 0], ["Cu", "4e", 0, 0, 0.2367], ["Ti", "2a", 0, 0, 0], ["Te", "8i", 0.2426, 0.2426, 0.3745]], "relaxed_in": "r²SCAN", "starting_structure": "a calculated one, made by putting other elements into a structure from the Materials Project or the Crystallography Open Database and relaxing it with the learned potential PET-OMat"}, "ground_state": {"method": "r²SCAN", "program": "dft", "energy_above_hull_meV_per_atom": 0, "magnetic_order": "none"}, "notes_on_the_results": {"notes": ["The undoped crystal's own electrons and holes change the coefficient by 10 μV/K or more up to 10¹⁹ per cm³ at 900 K, and the second set's often at heavier doping and lower temperature too. Those values hang on the gap, and on giving electrons and holes the same relaxation time. r²SCAN usually makes a gap too narrow. HSE06 gives these bands a gap of 1.47 eV.", "The bands have a gap of 1.01 eV, against a gap of 1.08 eV without spin–orbit coupling.", "Within 0.3 eV of their top, the valence bands have maxima at a point near k = (0.46, 0.46, 0) (4 valleys, in one spin–orbit branch), at Γ (one valley, 0.01 eV lower), at Γ (one valley, 0.09 eV lower) and at Γ (one valley, 0.27 eV lower). Here k is in the reciprocal axes of the conventional cell. Valleys with a barrier of under 15 meV between them count as one. Where the coupling parts the spins, a valley that is named for a point may lie beside it.", "The undoped values hang on the gap, and the coefficient above all on the assumption that electrons and holes have the same relaxation time. At 600 K the two sets disagree even in its sign, so the bands alone don't settle it. At 600 K they hold only for a perfect crystal, since a real one's defects can outnumber so few carriers. At 300 K the gap is too wide for the sums to give them.", "The highest power factor is sought among the dopings of 10¹⁷ to 10²¹ per cm³ that give the coefficient the carriers' own sign, and leave the Fermi level within 0.5 eV of the gap. At 600 and 900 K it is still rising at one of those limits."]}, "run_times": {"this_property": ["r²SCAN+SOC single point with band energies, 3 runs (9 atoms, 75 k-points): from 10 s (bands at 27 k-points) to 53 s (bands at 120 k-points) on 16 vCPUs (AMD EPYC), summing to 85 s.", "r²SCAN+SOC single point with band energies (9 atoms, 75 k-points, bands at 4 k-points): 34 s on 4 vCPUs (AMD EPYC).", "BoltzTraP2, band interpolation and Boltzmann transport (9 atoms, 22 bands, 157 irreducible k-points): 17 s on 4 vCPUs (AMD EPYC).", "BoltzTraP2, band interpolation and search for valleys (9 atoms, 22 bands, 157 irreducible k-points): 10 s on 4 vCPUs (AMD EPYC).", "Together these used 27 vCPU-minutes."]}}